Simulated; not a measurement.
{"formula": "Ce2BiSbTe2", "space_group": "P-4m2", "property": "magnetic ground state among collinear orders", "method": {"name": "r²SCAN+rVV10", "program": "dft", "known_error": "On compounds of Ce, Yb and the actinides in our tests, it told rightly whether a magnet has a net moment or is an antiferromagnet in 29 of 41, and gave moments to 30 of 43 that have no magnetic order. Its competing phases and elements may have used any of our builds. Put on one zero, their energies agreed within 0.13 meV per atom in nine of ten, but about one magnetic run in fifty ended in another state."}, "notes": ["The moments are spins alone, and a site's is that within a sphere whose radius is about 0.4 of its atom's shortest bond.", "The values with spin–orbit coupling rest on a further run, with no atom moved and the spins started along c. All the others leave it out. A small change in Ce's spin doesn't show that the coupling matters little.", "r²SCAN leaves the 4f electron of trivalent Ce at the Fermi level, which can make an insulator a metal. A partly filled 4f shell has several states in r²SCAN, and a calculation can end in one that is up to 0.1 eV per atom above the lowest.", "r²SCAN+rVV10 can give a metal moments that are too large, or that the real one lacks, and can choose the wrong order.", "The moment on Ce is the spin alone, without the orbital moment, which opposes the spin and is usually larger."], "caution": "Some of these results are doubtful; see the notes after them.", "structure": {"cell": {"a": 4.412, "c": 9.504}, "sites": [["Ce", "2g", 0, 0.5, 0.282], ["Bi", "1a", 0, 0, 0], ["Sb", "1b", 0.5, 0.5, 0], ["Te", "2g", 0, 0.5, 0.629]], "relaxed_in": "r²SCAN+rVV10", "starting_structure": "a calculated one from the Open Quantum Materials Database"}, "values": {"magnetic_order": "antiferromagnetic", "kind_of_order_is_decided_in_this_method": false, "net_moment_μB_per_formula_unit": 0.0, "site_moments_μB": {"Ce": [1.0, -1.0]}, "with_spin_orbit": {"sizes_of_spin_moments_μB": {"Ce": 1.0}}, "without_it_on_the_same_k_points": {"sizes_of_spin_moments_μB": {"Ce": 1.0}}, "list_of_orders": [{"order": "the ground state's order (spins opposed in half of the Ce–Ce pairs at 4.41 Å, half at 5.19 Å, half at 6.11 Å and all at 6.24 Å)", "energy_meV_per_magnetic_atom": -104}, {"order": "spins opposed in all of the Ce–Ce pairs at 4.41 Å, half at 5.19 Å, half at 6.11 Å and none at 6.24 Å", "energy_meV_per_magnetic_atom": -96}, {"order": "spins opposed in none of the Ce–Ce pairs at 4.41 Å, all at 5.19 Å, all at 6.11 Å and none at 6.24 Å", "energy_meV_per_magnetic_atom": -6.3}, {"order": "spins opposed in none of the Ce–Ce pairs at 4.41 Å, none at 5.19 Å, all at 6.11 Å and none at 6.24 Å", "energy_meV_per_magnetic_atom": -3.3}, {"order": "parallel spins", "energy_meV_per_magnetic_atom": 0}]}, "ground_state": {"method": "r²SCAN+rVV10", "program": "dft", "energy_above_hull_meV_per_atom": 0}, "notes_on_the_results": {"notes": ["By their coarse meshes of k-points, the list's energies can be several meV off.", "The magnetic order is undecided, since the states that were compared may fill their orbitals differently. The values are for the one that ends lowest. Spins are opposed in half of the Ce–Ce pairs at 4.41 Å and in half at 5.19 Å. The pairs that Te bridges at over 140° are Ce–Te–Ce at 6.24 Å (150°), all opposed.", "This is the lowest state found from eight collinear starts. The list's distances and energies, per Ce, are from rougher runs with fewer k-points, on the structure relaxed from parallel spins. With the two compared states relaxed and with the full k-points, this state lies 103 meV per Ce below parallel spins. The list leaves out further states, from −2.8 up.", "In our runs on such 4f spins, the parallel order and the best opposed one mostly lie within a few meV, so a difference this large probably comes from another filling of the 4f orbitals. So the order is in doubt.", "Spin–orbit coupling takes the ground state's density of states at the Fermi level from 0.49 to 0.35 per eV per atom."]}}